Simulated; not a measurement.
{"formula": "BaZnO2", "space_group": "P3_121", "property": "core-level binding energy in X-ray photoemission", "of": {"line": "Zn 2p3/2"}, "method": {"name": "HSE06 without the valence electrons' spin–orbit coupling, with a core electron taken out of one atom in a supercell of 72 atoms, and the valence electrons relaxed (ΔSCF)", "program": "dft", "known_error": "In our tests without moments, this calculation in HSE06 put 15 measured lines of elements past Ti too low by 0.4 to 2.8 eV, so only differences between one element's crystals should be set against measurements."}, "notes": ["The hole leaves the supercell charged. The DFT code adds 0.48 eV for its periodic images, with the electrons' permittivity of 3.9 that it gives in r²SCAN.", "Counted from the valence band's top, an energy tells as much of that top as of the atom's charge, and a spectrum that is counted from the Fermi level would lie higher.", "The energies are the calculation's own, with no measured line to set their scale. In the supercell, the DFT code's search for a lower state of the electrons was off. Satellites, vibrations and surfaces are left out.", "The remaining notes are on the crystal's structure and ground state.", "The gap in r²SCAN is typically 20 to 30% too narrow, by our tests."], "structure": {"cell": {"a": 5.88, "c": 6.729}, "sites": [["Ba", "3a", 0.3458, 0, "1/3"], ["Zn", "3b", 0.4162, 0, "5/6"], ["O", "6c", 0.1269, 0.7035, 0.9592]], "relaxed_in": "r²SCAN", "starting_structure": "a measured one from the Crystallography Open Database"}, "values": {"binding_energy_from_the_valence_band_top_eV": 1016.43, "counted_from": "the valence band's top"}, "ground_state": {"method": "r²SCAN", "program": "dft", "energy_above_hull_meV_per_atom": 0, "magnetic_order": "none"}, "notes_on_the_results": {"notes": ["The same calculation in plain r²SCAN gives 1022.53 eV. Part of that difference is the core's own, and alike in all of the element's crystals."]}, "run_times": {"this_property": ["HSE06 single point (12 atoms, 18 k-points): 11 s on 16 vCPUs (Intel Xeon).", "r²SCAN DFPT permittivity and Born charges with their ground state (12 atoms, 5×5×5 k-mesh, 5×5×5 k-mesh for the density and further k-points of its own for the field's response): 13 s on 16 vCPUs (AMD EPYC).", "pydefect, image-charge correction: 2 s on 4 vCPUs (AMD EPYC).", "HSE06 ΔSCF core-level binding energy from a ground state and a spin-polarised core-hole run (72 atoms, 3 k-points): 25 min on 16 vCPUs (AMD EPYC).", "r²SCAN single point (12 atoms, 18 k-points): 6 s on 4 vCPUs (AMD EPYC).", "r²SCAN ΔSCF core-level binding energy from a ground state and a spin-polarised core-hole run (72 atoms, 3 k-points): 74 s on 16 vCPUs (AMD EPYC).", "Together these used 7.2 vCPU-hours."]}}